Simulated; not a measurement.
{"formula": "PtS2", "space_group": "P2_1/c", "property": "refractive index and optical absorption", "method": {"name": "r²SCAN+rVV10 by independent particles, moved to HSE06's gap, without excitons, local fields, phonons or spin–orbit coupling", "program": "dft", "known_error": "In our tests on 54 crystals with direct gaps over 1.2 eV, it missed the refractive index measured below the gap by 3% on average, while Abbe numbers were about a quarter too high, and absorption near the edge was often only half the measured."}, "notes": ["Local fields would lower the index and the absorption most for light polarised perpendicular to its layers. In our tests on four layered semiconductors, that index less the one within the layers was 0.2 to 0.6 too high, so a large birefringence may be half the real one, and a small one many times too small or of the wrong sign. If p, d or f levels of Pt form a band edge, spin–orbit coupling mixes them, which can brighten a weak or forbidden transition, though not one that parity forbids, and can shrink the spread between polarisations.", "The onsets share the error of HSE06's gap. In our tests on nine compounds of Pd, Pt or Ir without moments, none an oxide, fluoride or chloride, HSE06 missed the measured gap by 0.3 eV on average, either way.", "Coordinates of k are in the reciprocal axes of the conventional cell.", "The remaining notes are on the crystal's structure and ground state.", "The gap in r²SCAN+rVV10 is typically 20 to 30% too narrow, by our tests."], "structure": {"cell": {"a": 3.998, "b": 5.418, "c": 5.529, "beta": 102.62}, "sites": [["Pt", "2a", 0, 0, 0], ["S", "4e", 0.1643, 0.1062, 0.639]], "relaxed_in": "r²SCAN+rVV10", "starting_structure": "a calculated one from the Alexandria database"}, "values": {"refractive_index_at_long_wavelengths": 3.0, "electronic_permittivity": 9.02, "refractive_index_at_589_nm": 3.32, "refractive_index_at_589_nm_by_polarisation": {"nearly perpendicular to the bc plane": 2.6, "at 3° from c": 3.62, "along b": 3.64}, "birefringence_at_long_wavelengths": 0.824, "birefringence_at_589_nm": 1.03, "abbe_number": null, "onset_of_direct_absorption_at_1_per_μm_eV": 2.59, "onset_above_band_gap_eV": 0.19, "onset_of_direct_absorption_at_10_per_μm_eV": 3.03, "direct_absorption_at_589_nm_per_μm": 0, "efficiency_of_an_ideal_solar_cell_0.5_μm_thick_by_direct_absorption_percent": 9.9}, "ground_state": {"method": "r²SCAN+rVV10", "program": "dft", "energy_above_hull_meV_per_atom": 65, "magnetic_order": "none"}, "notes_on_the_results": {"notes": ["Every transition is moved up by 0.79 eV, which makes the least direct gap 2.50 eV, as in HSE06. The band gap in HSE06 is 2.40 eV, and without phonons nothing is absorbed between the two.", "The transition across r²SCAN+rVV10's least direct gap, at a point near k = (0.5, 0.47, −0.02), is weak: its Kane energy 2|p|²/m is 0.39 eV, as a mean over polarisations. Several states lie at each end, and the Kane energy is summed over those at one end. The first transition at that point whose mean Kane energy is 1 eV or more lies 1.18 eV higher.", "Some polarisation reaches 1 per μm at 2.53 eV, and at 2.75 eV all of them do, a spread of 0.22 eV. The first polarisation lies at 37° from c and the last at 14° from a, 80° apart.", "Up to 9 eV, the mean ε₂, smoothed by 0.1 eV, has peaks of 14 at 4.0 eV and 9.8 at 5.6 eV.", "The mean index rises by 0.3665 from 656 to 486 nm, for an Abbe number of 6.3, which doesn't count, since the crystal absorbs at or near those wavelengths.", "Sunlight (AM1.5G) offers 7.6 mA/cm² above the band gap of 2.40 eV, of which a film 500 nm thick on a mirror, with no reflection at its front, absorbs 5.2 by direct transitions. With only the radiative loss of a perfect absorber with that gap, a film's efficiency would be 9.9%.", "The remaining notes are on the crystal's structure and ground state.", "The crystal lies 65 meV per atom above another structure of this formula, a measured one (COD 1541044) in space group P-3m1."]}, "run_times": {"this_property": ["HSE06 single point with band energies (6 atoms, 84 k-points, bands at 11 k-points): 11 s on 16 vCPUs (AMD EPYC).", "r²SCAN+rVV10 single point with independent-particle optics (6 atoms, 144 k-points, 72-point k-mesh for the optics, 64 bands, k·p interpolation between the k-points): 24 s on 4 vCPUs (AMD EPYC).", "r²SCAN+rVV10 single point with independent-particle optics (6 atoms, 144 k-points, 1 k-point for the optics, 21 empty bands): 11 s on 4 vCPUs (AMD EPYC).", "Together these used 5.3 vCPU-minutes."]}}